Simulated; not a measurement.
{"material": "amorphous SiO₂/largely crystalline HfO₂ with an oxide layer of 50% Sc and 50% Ta, at 10.9×10¹⁴ cations/cm²", "family": "thinner and thicker dipole layers between amorphous silica and largely crystalline hafnia", "design": {"dopant": "Ta", "codopant": "Sc", "share": 50, "cations": 12}, "added_cations_1e14_per_cm2": {"Sc": 5.44, "Ta": 5.44}, "method": "Learned potentials made this structure. NEP89 quenched the two films, and PET-MAD relaxed them, and then, with every mass set to 25 u, melted the middle of the stack at 5000 K, held it at 3200 K for 4.5 ps, cooled it to 1400 K in 9 ps and then to 100 K, and relaxed it. r²SCAN at 500 eV (PAW, Γ point, dipole correction) then relaxed it for up to 12 steps, towards 0.12 eV/Å. Atoms tagged 0 stayed where the potentials put them, and those tagged 2 moved as one body. The undoped stacks' and crystalline oxides' values were calculated beforehand in the DFT code, with the same PAW files. A threshold shift is the vacuum step of a blank, which is the same stack with a layer of HfO₂, less this stack's. The blank's layer has as many cations as this one. What HSE06 adds to the blank is taken from a blank with eight. No cell was tested for whether bonds still join the silica to the hafnia.", "check_against_measurements": "At this dose the method failed its check. With La, Al and Y, mean shifts from the blank were 0.37 V off, where predicting no shift gives 0.29, though the three came out in the measured order. From the stack with no layer, which wasn't the check's zero, they were 0.20 V off. The measured values were interpolated or scaled from other doses, and the other elements and quantities are unchecked at this one. Measured with Sc alone, in other stacks: −0.05 V for a whole film of its oxide, with fixed charge taken out (Adachi et al., ECS Transactions 11(4), 157, 2007). Measured with Ta alone, in other stacks: about +0.1 V from a cap of unknown dose (Sato et al., VLSI Symposium 2008).", "limits": "There is no silicon channel, gate metal or fixed charge, and the layer was put at the interface by hand. The potentials have no explicit long-range electrostatics. PET-MAD's energies favour large dipoles more than r²SCAN's do, so it probably exaggerates differences between layers. The slab's free faces can set its gap. The melt's height is fixed by an assumed volume for each oxide, which the added thickness mostly repeats.", "note": "This is one small glass. Its step scatters from glass to glass by 0.6 to 1.2 V, depending on the layer, so only the mean of many is a prediction. A state's shares are as the DFT code divides it among the atoms, and another division would give other shares.", "zero_of_the_shifts": "The blank only adds HfO₂ to HfO₂, which should shift nothing, yet its vacuum step lies 0.41 ± 0.05 V from that of the stack with no layer, for an unknown cause. So the zero of these shifts is unsure by about that much, and those from the blank were mostly more negative than the measured ones. This layer's mean shift is negative from the blank and positive from the stack with no layer, so the calculation doesn't show which way it moves a threshold.", "threshold_shift_of_all_cells_V": {"mean": -0.111, "standard_error": 0.075, "cells": 128, "mean_from_the_stack_with_no_layer": 0.299}, "r2SCAN": {"vacuum_step_hafnia_less_silica_eV": -2.189, "slab_gap_eV": 3.377, "highest_filled_state_shares": {"O": 0.94, "Si": 0.02, "Hf": 0.0, "Ta": 0.0, "Sc": 0.04}, "lowest_empty_state_shares": {"O": 0.32, "Si": 0.0, "Hf": 0.03, "Ta": 0.47, "Sc": 0.18}, "threshold_shift_V": 0.36, "largest_force_left_eV_per_angstrom": 0.087, "dopants": {"Sc": {"effective_coordination_number": 4.88, "oxygen_bond_angstrom": 2.074, "share_of_its_oxygens_on_Si": 0.36, "share_of_its_oxygens_on_Hf": 0.39}, "Ta": {"effective_coordination_number": 5.02, "oxygen_bond_angstrom": 1.934, "share_of_its_oxygens_on_Si": 0.25, "share_of_its_oxygens_on_Hf": 0.46}}, "Si_O_Si_bridges": 40, "oxygens_on_one_Si": 16, "O_O_bonds": 0}, "structure_from_the_learned_potentials": {"cell_angstrom": [10.5, 10.5, 31.0], "elements": "O Si O O O O Si O O O Si O O O Si O O Si O Si O Si O O O Si O Si Si O Si Si O O O O Si O O O O O Si O O O O O Si Si Si Si O O O O O O O O Si O O Si Si Si O O Si O Si O O Hf O Hf Hf Hf Hf O Hf O Hf Hf O O Hf O Hf O Hf O Hf O O Hf O O O Hf O Hf O O O O O O O O O O Hf O O O O O O O O O O O Hf Hf Hf O Hf O O Hf O O O O Hf O Hf O Hf O O O O O Ta O O O O Sc O O O Ta Sc O Sc O O O O O O O Sc Sc O O O O O Ta O Ta Ta Ta Sc O", "tags": "010100001001101001000101011101000010001111011110110101011011111010010011112211221221121212112222111112212221122121222111122212211112121112222121111111111111111111111111111111111111", "positions_angstrom": [[2.121, 7.28, 5.489], [5.735, 8.617, 10.126], [10.264, 1.556, 8.224], [2.76, 2.208, 12.266], [2.691, 8.242, 7.979], [8.355, 8.876, 7.044], [4.831, 10.38, 6.373], [0.05, 10.174, 6.264], [5.452, 1.718, 11.9], [6.27, 8.581, 8.612], [0.687, 0.964, 7.001], [8.509, 3.151, 16.989], [1.196, 2.794, 10.381], [10.127, 7.461, 5.86], [2.866, 7.595, 11.172], [0.096, 8.623, 8.276], [5.405, 4.219, 6.639], [5.563, 4.612, 10.199], [1.073, 3.748, 7.829], [0.381, 2.865, 8.984], [3.674, 9.359, 5.795], [8.173, 3.061, 10.273], [3.021, 3.514, 5.966], [8.246, 6.604, 12.538], [0.8, 4.905, 5.506], [4.03, 2.156, 11.246], [6.191, 1.535, 19.812], [0.994, 9.659, 16.613], [0.868, 6.426, 6.073], [4.333, 3.611, 10.575], [1.425, 3.586, 6.254], [3.498, 0.993, 8.596], [4.831, 1.484, 5.899], [4.603, 10.494, 7.966], [6.115, 10.009, 10.854], [6.742, 6.724, 6.882], [9.913, 8.779, 6.814], [4.023, 2.496, 8.198], [3.528, 1.002, 10.186], [0.993, 3.92, 13.055], [7.838, 0.841, 12.648], [8.518, 3.255, 11.863], [6.857, 8.356, 7.126], [1.765, 4.94, 15.48], [3.424, 6.842, 14.537], [9.452, 3.533, 9.428], [6.93, 3.902, 9.745], [1.055, 6.288, 7.692], [4.801, 7.656, 14.565], [4.392, 2.864, 15.43], [1.317, 7.613, 8.582], [8.951, 2.029, 12.867], [0.813, 2.128, 5.851], [8.53, 8.413, 14.782], [2.126, 0.716, 7.743], [10.259, 8.656, 17.099], [8.948, 2.599, 14.385], [6.137, 9.443, 6.13], [7.632, 1.517, 10.18], [1.616, 7.366, 10.122], [6.677, 6.648, 12.146], [0.496, 7.037, 13.735], [6.505, 5.168, 16.217], [5.452, 5.758, 7.253], [6.758, 0.859, 11.399], [3.242, 7.932, 6.461], [4.287, 6.706, 6.646], [4.2, 8.177, 10.371], [4.372, 2.923, 6.655], [5.309, 5.519, 8.859], [1.204, 2.634, 12.03], [6.033, 2.693, 15.264], [6.347, 9.559, 19.874], [2.126, 4.343, 17.304], [2.694, 3.259, 23.49], [4.445, 4.673, 23.975], [1.056, 0.44, 20.046], [9.696, 8.391, 21.402], [4.444, 9.92, 23.989], [6.199, 5.785, 23.695], [6.208, 8.252, 21.406], [9.693, 3.255, 23.494], [0.944, 4.67, 23.975], [4.444, 5.67, 20.116], [0.97, 1.838, 21.59], [2.694, 0.533, 23.693], [7.922, 5.595, 20.253], [4.443, 8.546, 25.461], [0.945, 5.729, 20.218], [7.94, 3.298, 25.448], [2.687, 8.29, 21.457], [3.856, 3.521, 16.824], [9.695, 2.004, 25.077], [2.694, 8.507, 23.505], [4.441, 3.301, 25.446], [0.945, 9.918, 23.989], [4.216, 9.208, 14.432], [8.566, 4.954, 14.424], [1.006, 9.67, 21.807], [9.8, 3.016, 21.356], [4.496, 7.093, 21.57], [7.946, 4.671, 23.979], [0.944, 6.105, 25.506], [8.136, 5.687, 18.198], [4.445, 0.862, 25.506], [6.191, 3.26, 23.491], [6.192, 8.508, 23.506], [2.749, 1.572, 19.77], [7.921, 4.296, 21.862], [0.945, 0.861, 25.507], [0.947, 3.299, 25.446], [9.634, 9.916, 20.063], [2.695, 7.252, 25.085], [7.979, 7.13, 21.588], [7.95, 6.104, 25.509], [9.694, 0.528, 23.698], [6.196, 0.533, 23.695], [3.963, 1.267, 15.616], [9.763, 7.106, 19.7], [1.066, 9.906, 15.036], [2.672, 6.927, 19.895], [9.696, 5.783, 23.691], [9.692, 8.504, 23.504], [4.444, 6.106, 25.505], [6.178, 2.947, 21.344], [7.943, 9.918, 23.991], [6.195, 2.009, 25.076], [4.349, 6.337, 18.089], [2.741, 2.966, 21.306], [10.174, 1.963, 19.442], [4.441, 9.619, 21.78], [2.695, 2.009, 25.075], [2.624, 9.474, 19.786], [2.693, 5.785, 23.69], [7.894, 9.666, 21.846], [2.636, 4.378, 19.635], [6.326, 6.654, 17.534], [7.945, 0.859, 25.511], [9.696, 7.251, 25.085], [0.945, 8.546, 25.461], [6.196, 7.254, 25.086], [6.174, 4.411, 19.936], [7.94, 8.545, 25.462], [4.456, 1.875, 21.602], [7.876, 8.002, 17.478], [3.946, 3.721, 14.171], [9.605, 6.902, 17.68], [5.934, 5.312, 11.626], [9.714, 4.546, 20.061], [2.406, 8.726, 12.224], [1.048, 4.38, 21.808], [4.443, 0.413, 20.078], [9.556, 0.66, 16.05], [0.908, 0.349, 17.793], [4.356, 4.385, 21.769], [4.75, 10.134, 16.087], [3.336, 8.169, 18.292], [5.441, 7.866, 16.074], [8.279, 9.67, 16.35], [6.239, 6.891, 19.697], [0.844, 5.865, 18.103], [8.266, 0.562, 18.212], [6.494, 10.477, 15.914], [5.882, 7.201, 13.469], [2.346, 8.736, 16.773], [0.886, 7.157, 21.664], [0.045, 4.107, 14.92], [2.019, 8.46, 14.06], [10.492, 1.616, 12.45], [9.821, 6.106, 15.997], [0.642, 3.07, 16.832], [6.708, 7.597, 10.877], [3.12, 6.169, 11.885], [7.765, 0.323, 20.044], [4.522, 9.839, 17.95], [9.218, 6.86, 14.146], [9.801, 1.741, 17.503], [7.525, 3.767, 15.537], [2.761, 5.149, 13.544], [8.103, 1.812, 21.304]]}, "structure_after_r2SCAN": {"cell_angstrom": [10.5, 10.5, 31.0], "elements": "O Si O O O O Si O O O Si O O O Si O O Si O Si O Si O O O Si O Si Si O Si Si O O O O Si O O O O O Si O O O O O Si Si Si Si O O O O O O O O Si O O Si Si Si O O Si O Si O O Hf O Hf Hf Hf Hf O Hf O Hf Hf O O Hf O Hf O Hf O Hf O O Hf O O O Hf O Hf O O O O O O O O O O Hf O O O O O O O O O O O Hf Hf Hf O Hf O O Hf O O O O Hf O Hf O Hf O O O O O Ta O O O O Sc O O O Ta Sc O Sc O O O O O O O Sc Sc O O O O O Ta O Ta Ta Ta Sc O", "tags": "010100001001101001000101011101000010001111011110110101011011111010010011112211221221121212112222111112212221122121222111122212211112121112222121111111111111111111111111111111111111", "positions_angstrom": [[2.121, 7.28, 5.489], [5.808, 8.538, 10.135], [10.264, 1.556, 8.224], [2.832, 2.087, 12.251], [2.691, 8.242, 7.979], [8.355, 8.876, 7.044], [4.831, 10.38, 6.373], [0.05, 10.174, 6.264], [5.542, 1.676, 11.89], [6.27, 8.581, 8.612], [0.687, 0.964, 7.001], [8.825, 3.01, 16.898], [1.265, 2.764, 10.338], [10.127, 7.461, 5.86], [2.941, 7.528, 11.114], [0.096, 8.623, 8.276], [5.405, 4.219, 6.639], [5.585, 4.599, 10.184], [1.073, 3.748, 7.829], [0.381, 2.865, 8.984], [3.674, 9.359, 5.795], [8.17, 3.0, 10.243], [3.021, 3.514, 5.966], [8.408, 6.412, 12.506], [0.8, 4.905, 5.506], [4.113, 2.101, 11.243], [6.569, 1.372, 19.728], [1.302, 9.518, 16.597], [0.868, 6.426, 6.073], [4.379, 3.581, 10.607], [1.425, 3.586, 6.254], [3.498, 0.993, 8.596], [4.831, 1.484, 5.899], [4.603, 10.494, 7.966], [6.08, 9.953, 10.854], [6.742, 6.724, 6.882], [9.913, 8.779, 6.814], [4.023, 2.496, 8.198], [3.591, 0.967, 10.18], [1.134, 3.803, 13.009], [7.936, 0.67, 12.531], [8.516, 3.124, 11.843], [6.857, 8.356, 7.126], [2.001, 4.804, 15.396], [3.658, 6.736, 14.486], [9.467, 3.523, 9.46], [6.941, 3.868, 9.729], [1.055, 6.288, 7.692], [5.025, 7.565, 14.552], [4.651, 2.8, 15.299], [1.317, 7.613, 8.582], [9.024, 1.872, 12.765], [0.813, 2.128, 5.851], [8.832, 8.264, 14.687], [2.126, 0.716, 7.743], [10.508, 8.592, 17.06], [9.052, 2.372, 14.306], [6.137, 9.443, 6.13], [7.63, 1.458, 10.1], [1.64, 7.362, 10.121], [6.851, 6.592, 12.11], [0.772, 6.941, 13.588], [6.922, 5.15, 16.0], [5.452, 5.758, 7.253], [6.8, 0.778, 11.339], [3.242, 7.932, 6.461], [4.287, 6.706, 6.646], [4.304, 8.008, 10.326], [4.372, 2.923, 6.655], [5.309, 5.519, 8.859], [1.297, 2.533, 11.962], [6.285, 2.654, 15.157], [6.718, 9.388, 19.778], [2.427, 4.241, 17.217], [3.078, 3.059, 23.396], [4.829, 4.473, 23.882], [1.422, 0.281, 19.976], [10.07, 8.214, 21.311], [4.828, 9.72, 23.895], [6.583, 5.585, 23.601], [6.576, 8.072, 21.308], [10.077, 3.055, 23.4], [1.328, 4.47, 23.882], [4.815, 5.502, 20.019], [1.339, 1.666, 21.519], [3.078, 0.333, 23.599], [8.288, 5.436, 20.161], [4.827, 8.346, 25.367], [1.31, 5.573, 20.128], [8.324, 3.097, 25.354], [3.066, 8.119, 21.36], [4.164, 3.472, 16.702], [10.079, 1.804, 24.984], [3.078, 8.307, 23.412], [4.825, 3.101, 25.352], [1.329, 9.718, 23.895], [4.448, 9.116, 14.404], [9.01, 4.762, 14.356], [1.386, 9.491, 21.717], [10.168, 2.851, 21.256], [4.866, 6.912, 21.483], [8.33, 4.471, 23.885], [1.328, 5.905, 25.412], [8.485, 5.555, 18.1], [4.829, 0.662, 25.412], [6.576, 3.06, 23.398], [6.576, 8.308, 23.412], [3.11, 1.413, 19.693], [8.296, 4.119, 21.762], [1.329, 0.66, 25.414], [1.331, 3.099, 25.352], [10.005, 9.748, 19.988], [3.079, 7.052, 24.991], [8.349, 6.952, 21.515], [8.334, 5.904, 25.415], [10.078, 0.328, 23.604], [6.58, 0.333, 23.601], [4.25, 1.203, 15.512], [10.117, 6.953, 19.631], [1.426, 9.827, 15.039], [3.049, 6.768, 19.8], [10.08, 5.583, 23.597], [10.077, 8.304, 23.41], [4.828, 5.906, 25.411], [6.551, 2.777, 21.245], [8.327, 9.718, 23.897], [6.579, 1.808, 24.982], [4.721, 6.16, 18.003], [3.106, 2.799, 21.213], [10.508, 1.803, 19.395], [4.822, 9.439, 21.688], [3.079, 1.809, 24.981], [3.007, 9.316, 19.702], [3.077, 5.585, 23.596], [8.263, 9.487, 21.752], [2.979, 4.219, 19.536], [6.674, 6.504, 17.412], [8.329, 0.659, 25.417], [10.08, 7.051, 24.991], [1.329, 8.346, 25.367], [6.58, 7.054, 24.993], [6.55, 4.237, 19.835], [8.324, 8.345, 25.368], [4.828, 1.704, 21.506], [8.177, 7.878, 17.39], [4.152, 3.623, 14.04], [9.928, 6.796, 17.6], [5.998, 5.324, 11.591], [10.082, 4.394, 19.968], [2.598, 8.701, 12.165], [1.42, 4.208, 21.713], [4.809, 0.256, 19.986], [9.887, 0.548, 15.972], [1.239, 0.224, 17.749], [4.73, 4.206, 21.667], [5.078, 10.09, 15.986], [3.731, 8.028, 18.196], [5.666, 7.786, 16.061], [8.597, 9.532, 16.241], [6.602, 6.723, 19.618], [1.17, 5.749, 18.014], [8.619, 0.407, 18.14], [6.826, 10.406, 15.802], [6.116, 7.15, 13.462], [2.566, 8.491, 16.788], [1.263, 6.982, 21.579], [0.341, 3.868, 14.884], [2.276, 8.373, 13.991], [10.571, 1.515, 12.339], [10.148, 6.081, 15.904], [0.975, 2.919, 16.791], [6.881, 7.604, 10.887], [3.164, 6.097, 11.819], [8.134, 0.155, 19.979], [4.812, 9.794, 17.836], [9.515, 6.707, 14.037], [10.116, 1.593, 17.443], [7.846, 3.61, 15.427], [2.933, 5.066, 13.463], [8.47, 1.633, 21.244]]}, "run_times": ["melt and quench of 2 cells with the learned potential PET-MAD, 64 runs (180 atoms): 2,666 to 7,675 s each on 4 vCPUs (AMD EPYC, Intel Xeon).", "r²SCAN relaxation, 128 runs (180 atoms): 144 to 955 s each on 16 vCPUs (AMD EPYC, Intel Xeon).", "HSE06 single point, 4 runs (180 atoms): 532 to 933 s each on 16 vCPUs (AMD EPYC)."]}